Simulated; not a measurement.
{"material": "amorphous SiO₂/largely crystalline HfO₂ with an oxide layer of 50% Be and 50% Nb", "family": "dipole layers between amorphous silica and largely crystalline hafnia", "design": {"dopant": "Nb", "codopant": "Be", "share": 50}, "added_cations_1e14_per_cm2": {"Be": 3.63, "Nb": 3.63}, "method": "Learned potentials made this structure. NEP89 quenched the two films, and PET-MAD relaxed them, and then, with every mass set to 25 u, melted the middle of the stack at 5000 K, held it at 3200 K for 4.5 ps, cooled it to 1400 K in 9 ps and then to 100 K, and relaxed it. r²SCAN at 500 eV (PAW, Γ point, dipole correction) then relaxed it for up to 12 steps, towards 0.12 eV/Å. Atoms tagged 0 stayed where the potentials put them, and those tagged 2 moved as one body. The undoped stacks' and crystalline oxides' values were calculated beforehand in the DFT code, with the same PAW files. A threshold shift is the vacuum step of a blank, which is the same stack with a layer of HfO₂, less this stack's.", "check_against_measurements": "This method missed its check: for six elements, differences between mean shifts were 0.32 V off, where 0.25 was allowed and predicting no change gives 0.44. That supports a large change's direction, and not its size. The other quantities are unchecked. No measured shift was compared for Be. No measured shift was compared for Nb.", "limits": "There is no silicon channel, gate metal or fixed charge, and the layer was put at the interface by hand. The potentials have no explicit long-range electrostatics. PET-MAD's energies favour large dipoles more than r²SCAN's do, so it probably exaggerates differences between layers. The slab's free faces can set its gap. The melt's height is fixed by an assumed volume for each oxide, which the added thickness mostly repeats.", "note": "This is one small glass. Its step scatters from glass to glass by 0.6 to 1.2 V, depending on the layer, so only the mean of many is a prediction. A state's shares are as the DFT code divides it among the atoms, and another division would give other shares.", "zero_of_the_shifts": "The blank only adds HfO₂ to HfO₂, which should shift nothing, yet its vacuum step lies 0.26 ± 0.05 V from that of the stack with no layer, for an unknown cause. So the zero of these shifts is unsure by about that much, and those from the blank were mostly more negative than the measured ones. This layer's mean shift is negative from the blank and positive from the stack with no layer, so the calculation doesn't show which way it moves a threshold.", "threshold_shift_of_all_cells_V": {"mean": -0.103, "standard_error": 0.074, "cells": 126, "mean_from_the_stack_with_no_layer": 0.166}, "r2SCAN": {"vacuum_step_hafnia_less_silica_eV": -1.67, "slab_gap_eV": 3.086, "highest_filled_state_shares": {"O": 0.92, "Si": 0.0, "Hf": 0.03, "Nb": 0.02, "Be": 0.03}, "lowest_empty_state_shares": {"O": 0.34, "Si": 0.0, "Hf": 0.07, "Nb": 0.59, "Be": 0.0}, "threshold_shift_V": 0.404, "largest_force_left_eV_per_angstrom": 0.111, "dopants": {"Be": {"effective_coordination_number": 3.34, "oxygen_bond_angstrom": 1.588, "share_of_its_oxygens_on_Si": 0.3, "share_of_its_oxygens_on_Hf": 0.5}, "Nb": {"effective_coordination_number": 4.96, "oxygen_bond_angstrom": 1.935, "share_of_its_oxygens_on_Si": 0.3, "share_of_its_oxygens_on_Hf": 0.65}}, "Si_O_Si_bridges": 43, "oxygens_on_one_Si": 11, "O_O_bonds": 0}, "structure_from_the_learned_potentials": {"cell_angstrom": [10.5, 10.5, 29.0], "elements": "O O Si O O O O O O Si Si O Si Si Si O O O Si O O O Si O O O Si Si O O Si O O O Si O Si O O Si O O O O O Si O Si O Si Si O O Si Si Si O O O O O Si O O O O Si Si O O O O Hf O O Hf Hf O O Hf O O O Hf O O O O O O O O O Hf O O O Hf Hf O O Hf O Hf O O Hf O Hf O Hf O O O Hf O Hf Hf O O O O O Hf Hf O Hf Hf Hf Hf O O O O O O Hf O O O O Hf O O Nb O O Nb O Be O O O O Be Nb Be O O Be O Nb O O O O", "tags": "0111101110000010111110111110000101101110001000100110001101101110110101012112212111112221121122221122211112222121211112222211211211111122112222221111111111111111111111", "positions_angstrom": [[4.499, 5.243, 8.232], [1.83, 2.647, 10.038], [6.324, 2.318, 10.918], [3.409, 6.589, 12.515], [2.128, 8.697, 11.833], [5.368, 9.921, 8.061], [5.422, 5.908, 10.885], [8.997, 0.282, 10.211], [10.169, 5.582, 10.679], [0.792, 3.009, 8.882], [7.914, 2.068, 6.608], [8.447, 5.785, 8.741], [2.76, 0.124, 5.867], [0.438, 2.083, 6.097], [9.037, 6.55, 10.034], [2.792, 8.955, 5.454], [9.425, 4.854, 13.22], [9.462, 8.077, 9.598], [0.175, 5.167, 12.183], [8.102, 6.854, 11.376], [0.882, 9.846, 9.942], [0.823, 3.657, 5.712], [2.143, 7.513, 12.902], [6.061, 0.978, 10.06], [9.776, 9.033, 12.0], [7.891, 2.386, 11.32], [1.582, 2.325, 11.667], [3.788, 9.513, 8.255], [1.086, 4.467, 8.163], [6.609, 2.054, 5.602], [2.963, 7.455, 6.285], [7.222, 8.794, 13.32], [4.731, 3.863, 5.977], [5.385, 2.103, 12.221], [4.876, 4.794, 9.764], [4.02, 1.155, 5.449], [8.782, 5.465, 14.6], [0.818, 6.562, 12.74], [3.566, 4.488, 10.726], [8.201, 5.135, 7.284], [9.337, 1.757, 5.854], [6.716, 5.608, 6.715], [0.006, 1.745, 11.822], [8.079, 3.522, 7.312], [2.84, 0.066, 7.486], [6.01, 0.874, 8.477], [5.928, 3.556, 9.929], [5.057, 2.26, 6.135], [9.622, 5.495, 6.514], [9.309, 1.82, 10.733], [4.406, 2.756, 13.319], [3.342, 8.028, 7.762], [1.396, 0.926, 5.407], [5.08, 5.308, 6.702], [2.252, 9.936, 10.828], [4.248, 5.385, 11.95], [7.493, 1.018, 7.798], [2.364, 0.826, 11.607], [6.914, 0.368, 15.056], [1.676, 6.366, 6.302], [1.161, 3.935, 12.129], [8.039, 0.502, 16.2], [9.798, 2.853, 9.572], [4.261, 6.503, 5.904], [3.495, 9.669, 9.833], [9.069, 4.646, 15.935], [0.707, 5.04, 6.651], [9.898, 9.449, 10.387], [0.707, 1.94, 7.679], [0.963, 1.587, 14.798], [5.08, 1.998, 7.748], [4.678, 2.06, 14.795], [9.06, 4.745, 22.054], [5.818, 10.414, 19.792], [9.145, 7.528, 19.854], [3.808, 2.159, 23.159], [7.308, 2.16, 23.161], [1.915, 9.912, 16.394], [5.557, 6.108, 23.534], [3.826, 8.56, 15.502], [3.692, 10.019, 18.665], [5.771, 7.902, 16.315], [0.302, 10.325, 18.163], [9.191, 8.954, 18.442], [0.304, 8.882, 21.778], [9.061, 3.303, 23.583], [3.808, 8.881, 21.775], [2.02, 5.026, 19.92], [4.841, 9.769, 14.165], [3.812, 6.16, 21.576], [0.49, 4.789, 17.889], [3.752, 5.083, 18.019], [7.302, 8.88, 21.776], [9.053, 9.994, 22.061], [7.306, 6.161, 21.576], [9.054, 0.86, 23.534], [2.057, 7.584, 19.714], [0.271, 6.225, 19.39], [5.556, 9.998, 22.064], [7.312, 3.631, 21.768], [2.057, 3.301, 23.577], [0.456, 1.269, 19.558], [5.647, 2.44, 19.798], [5.606, 3.924, 18.254], [8.932, 5.074, 19.461], [0.308, 6.162, 21.574], [5.561, 4.748, 22.052], [5.557, 0.863, 23.54], [0.305, 7.404, 23.164], [8.965, 10.321, 19.936], [3.806, 7.406, 23.164], [5.374, 7.635, 19.459], [9.052, 8.549, 23.588], [5.592, 5.12, 19.947], [9.286, 3.55, 17.615], [1.792, 10.184, 20.018], [7.272, 6.54, 19.426], [0.306, 2.158, 23.158], [2.056, 6.106, 23.53], [3.81, 3.63, 21.766], [2.056, 0.859, 23.531], [0.304, 0.911, 21.575], [4.755, 10.282, 16.528], [7.399, 1.369, 19.48], [7.303, 7.405, 23.165], [0.631, 2.22, 17.489], [2.221, 3.727, 17.936], [2.056, 9.993, 22.059], [5.584, 9.174, 18.024], [3.748, 6.449, 19.468], [0.329, 7.797, 17.965], [7.355, 2.964, 18.03], [2.208, 2.325, 19.52], [8.983, 1.818, 16.308], [3.814, 0.911, 21.577], [2.056, 8.548, 23.587], [4.018, 1.283, 19.5], [9.283, 2.34, 19.44], [7.304, 0.911, 21.578], [0.308, 3.631, 21.764], [5.553, 8.552, 23.593], [2.06, 4.745, 22.052], [9.057, 6.108, 23.532], [5.559, 3.305, 23.579], [5.802, 5.985, 15.786], [7.149, 5.714, 14.451], [7.432, 8.163, 18.163], [8.654, 7.838, 12.885], [5.317, 4.145, 16.165], [5.126, 0.52, 15.213], [9.304, 9.912, 16.072], [2.621, 3.39, 15.883], [9.25, 7.058, 14.512], [4.678, 4.37, 13.166], [2.074, 2.65, 14.636], [2.006, 9.024, 18.388], [6.349, 9.733, 14.098], [6.658, 5.67, 17.656], [7.38, 0.181, 17.691], [4.177, 3.0, 16.047], [4.118, 2.479, 17.723], [0.442, 0.628, 16.23], [2.77, 2.564, 13.179], [4.238, 6.511, 15.057], [3.381, 7.899, 17.538], [2.252, 8.145, 14.356]]}, "structure_after_r2SCAN": {"cell_angstrom": [10.5, 10.5, 29.0], "elements": "O O Si O O O O O O Si Si O Si Si Si O O O Si O O O Si O O O Si Si O O Si O O O Si O Si O O Si O O O O O Si O Si O Si Si O O Si Si Si O O O O O Si O O O O Si Si O O O O Hf O O Hf Hf O O Hf O O O Hf O O O O O O O O O Hf O O O Hf Hf O O Hf O Hf O O Hf O Hf O Hf O O O Hf O Hf Hf O O O O O Hf Hf O Hf Hf Hf Hf O O O O O O Hf O O O O Hf O O Nb O O Nb O Be O O O O Be Nb Be O O Be O Nb O O O O", "tags": "0111101110000010111110111110000101101110001000100110001101101110110101012112212111112221121122221122211112222121211112222211211211111122112222221111111111111111111111", "positions_angstrom": [[4.499, 5.243, 8.232], [1.844, 2.676, 10.041], [6.327, 2.376, 10.88], [3.553, 6.902, 12.405], [1.913, 8.672, 11.618], [5.368, 9.921, 8.061], [5.476, 6.004, 10.79], [8.962, 0.362, 10.045], [10.194, 5.844, 10.688], [0.792, 3.009, 8.882], [7.914, 2.068, 6.608], [8.447, 5.785, 8.741], [2.76, 0.124, 5.867], [0.438, 2.083, 6.097], [9.036, 6.691, 9.938], [2.792, 8.955, 5.454], [9.313, 5.127, 13.124], [9.498, 8.173, 9.386], [0.146, 5.291, 12.16], [7.999, 7.084, 11.17], [0.884, 10.02, 9.779], [0.823, 3.657, 5.712], [2.158, 7.636, 12.807], [6.043, 1.017, 10.061], [9.744, 9.133, 11.781], [7.888, 2.419, 11.288], [1.53, 2.346, 11.648], [3.788, 9.513, 8.255], [1.086, 4.467, 8.163], [6.609, 2.054, 5.602], [2.963, 7.455, 6.285], [7.099, 9.332, 12.952], [4.731, 3.863, 5.977], [5.393, 2.264, 12.195], [4.882, 4.85, 9.751], [4.02, 1.155, 5.449], [8.668, 5.894, 14.4], [1.02, 6.479, 12.838], [3.551, 4.657, 10.714], [8.201, 5.135, 7.284], [9.337, 1.757, 5.854], [6.716, 5.608, 6.715], [-0.027, 1.683, 11.763], [8.079, 3.522, 7.312], [2.84, 0.066, 7.486], [6.01, 0.874, 8.477], [5.914, 3.604, 9.9], [5.057, 2.26, 6.135], [9.622, 5.495, 6.514], [9.29, 1.851, 10.676], [4.388, 3.003, 13.2], [3.342, 8.028, 7.762], [1.396, 0.926, 5.407], [5.08, 5.308, 6.702], [2.2, 9.996, 10.758], [4.278, 5.614, 11.866], [7.493, 1.018, 7.798], [2.32, 0.834, 11.636], [6.849, 0.789, 14.85], [1.676, 6.366, 6.302], [0.929, 3.919, 12.1], [7.984, 0.967, 15.973], [9.801, 2.921, 9.565], [4.261, 6.503, 5.904], [3.494, 9.709, 9.831], [8.908, 5.176, 15.794], [0.707, 5.04, 6.651], [9.905, 9.554, 10.17], [0.707, 1.94, 7.679], [0.892, 2.043, 14.59], [5.08, 1.998, 7.748], [4.612, 2.419, 14.716], [8.984, 5.374, 21.851], [5.762, 10.959, 19.588], [9.064, 8.102, 19.691], [3.733, 2.788, 22.956], [7.233, 2.789, 22.958], [1.858, 10.372, 16.195], [5.482, 6.737, 23.331], [3.741, 8.966, 15.351], [3.661, 10.432, 18.505], [5.66, 8.337, 16.152], [0.244, 10.844, 17.974], [9.125, 9.486, 18.282], [0.229, 9.511, 21.575], [8.986, 3.932, 23.38], [3.732, 9.51, 21.572], [1.945, 5.649, 19.707], [4.758, 10.183, 14.021], [3.737, 6.789, 21.372], [0.36, 5.267, 17.731], [3.679, 5.579, 17.823], [7.227, 9.509, 21.573], [8.977, 10.623, 21.858], [7.231, 6.79, 21.372], [8.978, 1.489, 23.33], [1.984, 8.198, 19.591], [0.172, 6.761, 19.21], [5.48, 10.627, 21.861], [7.237, 4.26, 21.564], [1.982, 3.93, 23.374], [0.384, 1.843, 19.34], [5.516, 2.95, 19.592], [5.506, 4.417, 18.084], [8.857, 5.641, 19.414], [0.233, 6.791, 21.371], [5.485, 5.377, 21.849], [5.482, 1.492, 23.337], [0.23, 8.034, 22.961], [8.898, 10.899, 19.738], [3.731, 8.035, 22.961], [5.313, 8.161, 19.234], [8.977, 9.178, 23.385], [5.505, 5.671, 19.748], [9.205, 3.991, 17.374], [1.805, 10.858, 19.803], [7.198, 7.062, 19.231], [0.231, 2.787, 22.955], [1.981, 6.735, 23.327], [3.735, 4.259, 21.562], [1.981, 1.488, 23.328], [0.229, 1.54, 21.371], [4.698, 10.728, 16.389], [7.308, 1.918, 19.279], [7.228, 8.034, 22.962], [0.56, 2.714, 17.254], [2.127, 4.257, 17.676], [1.981, 10.622, 21.856], [5.597, 9.688, 17.839], [3.654, 7.003, 19.238], [0.252, 8.309, 17.801], [7.265, 3.462, 17.83], [2.12, 2.927, 19.294], [8.908, 2.298, 16.076], [3.739, 1.54, 21.374], [1.981, 9.178, 23.384], [3.882, 1.767, 19.272], [9.202, 2.892, 19.223], [7.228, 1.54, 21.374], [0.233, 4.26, 21.56], [5.478, 9.181, 23.39], [1.985, 5.374, 21.849], [8.981, 6.737, 23.329], [5.484, 3.934, 23.376], [5.73, 6.421, 15.621], [7.048, 6.216, 14.206], [7.407, 8.639, 17.925], [8.426, 8.177, 12.638], [5.257, 4.579, 15.987], [5.069, 0.906, 15.072], [9.257, 10.391, 15.844], [2.556, 3.864, 15.637], [9.182, 7.463, 14.223], [4.674, 4.607, 13.096], [2.012, 3.094, 14.408], [1.937, 9.542, 18.223], [6.256, 10.215, 13.824], [6.587, 6.142, 17.473], [7.356, 0.673, 17.486], [4.105, 3.437, 15.882], [4.002, 2.955, 17.517], [0.384, 1.078, 16.014], [2.765, 2.785, 12.998], [4.129, 6.893, 14.961], [3.212, 8.32, 17.364], [2.234, 8.462, 14.168]]}, "run_times": ["melt and quench of 2 cells with the learned potential PET-MAD, 64 runs (166 atoms): 3,505 to 8,430 s each on 4 vCPUs (AMD EPYC).", "r²SCAN relaxation, 128 runs (166 atoms): 115 to 928 s each on 16 vCPUs (AMD EPYC, Intel Xeon).", "HSE06 single point, 4 runs (166 atoms): 408 to 660 s each on 16 vCPUs (AMD EPYC, Intel Xeon)."]}